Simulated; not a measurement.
{"formula": "La2MgMnO6", "space_group": "C2/m", "property": "relaxed structure and formation energy", "method": {"name": "r²SCAN+U (U = 1.7 eV on Mn)", "program": "dft", "known_error": "On oxides and halides with a U in our tests, it missed measured formation enthalpies by 0.03 eV per atom and volumes by 1% on average. Its competing phases and elements may have used any of our builds. Put on one zero, their energies agreed within 0.13 meV per atom in nine of ten, but about one magnetic run in fifty ended in another state."}, "notes": ["A learned potential took the relaxation's first steps, and DFT finished it. No distortion of lower symmetry was looked for, except any that an order of spins or orbitals brings, so the crystal may be unstable against one.", "The hull is built from a list of measured and predicted phases of these elements, in the same method. Most of those were relaxed by a learned potential and then loosely by DFT, which in a few left the potential's cell as it was.", "The energies of the metals with a U, and of O₂, F₂ and Cl₂, each have a shift that is fitted to measured formation enthalpies.", "A label such as O1 counts that element's sites, in the structure's order.", "The formation energy is relative to double hcp La, hcp Mg, Mn's fitted energy and O₂'s fitted energy.", "Its gap is called direct or indirect in the zone of the magnetic cell, which is twice as large as the crystal's primitive cell and folds its bands.", "In our tests on oxides, the gap in r²SCAN with a U missed measured ones by 0.5 eV on average, and was about as often too wide as too narrow.", "r²SCAN+U can choose the wrong magnetic order, or give one to a crystal that really has none."], "values": {"formation_energy_eV_per_atom": -3.203, "energy_above_hull_meV_per_atom": 0, "band_gap_eV": 2.97, "gap_is_direct": false, "least_direct_gap_eV": 3.07, "density_g_per_cm3": 6.45, "volume_Å3_per_atom": 11.67, "magnetic_order": "antiferromagnetic", "kind_of_order_is_decided_in_this_method": true, "net_moment_μB_per_formula_unit": 0.0, "dimensions_of_bonding": 3, "is_polar": false, "nearest_neighbours_Å": {"Mn–O": 1.9, "Mg–O": 2.03, "La–O": 2.41}, "neighbours": {"La": "11 O at 2.41 to 2.98 Å [1 more O at 3.12 Å]", "Mg": "6 O (4 at 2.03 and 2 at 2.04 Å) [MgO₆ octahedron]", "Mn": "6 O at 1.90 Å [MnO₆ octahedron]", "O1": "1 Mn at 1.90 Å, 1 Mg at 2.04 Å and 3 La (1 at 2.41 and 2 at 2.76 Å)", "O2": "1 Mn at 1.90 Å, 1 Mg at 2.03 Å and 4 La (2 at 2.52 to 2.54 and 2 at 2.95 to 2.98 Å)"}, "shortest_distances_of_other_pairs_Å": {"La–Mn": 3.34, "La–Mg": 3.35, "La–La": 3.85, "Mg–Mn": 3.87}, "lowest_mixture_of_other_formulas": [{"formula": "La2MnO5", "space_group": "P2_1/c", "share_of_atoms": 0.8, "formation_energy_eV_per_atom": -3.147, "structure_is_by_analogy": true}, {"formula": "MgO", "space_group": "Fm-3m", "share_of_atoms": 0.2, "formation_energy_eV_per_atom": -3.047, "structure_is_from": "the Materials Project"}], "energy_above_that_mixture_meV_per_atom": -76}, "structure": {"cell": {"a": 9.481, "b": 5.462, "c": 5.527, "beta": 125.37}, "sites": [["La", "4i", 0.2496, 0, 0.7446], ["Mg", "2a", 0, 0, 0], ["Mn", "2d", 0, 0.5, 0.5], ["O", "4i", 0.2595, 0, 0.1898], ["O", "8j", 0.0376, 0.2573, 0.2979]], "relaxed_in": "r²SCAN+U (U = 1.7 eV on Mn)", "before_relaxation": {"source": "a calculated one from the Alexandria database", "space_group": "C2/m", "cell": {"a": 9.58, "b": 5.509, "c": 5.589, "beta": 125.22}, "sites": [["La", "4i", 0.2495, 0, 0.7416], ["Mg", "2a", 0, 0, 0], ["Mn", "2d", 0, 0.5, 0.5], ["O", "4i", 0.2595, 0, 0.1799], ["O", "8j", 0.0441, 0.2564, 0.304]]}}, "notes_on_the_results": {"notes": ["Through its 11 O, La shares faces with 4 La, 3 Mg and 3 Mn, edges with 2 La, 1 Mg and 1 Mn, and corners with 10 La. Through its 6 O, Mg shares faces with 6 La, edges with 2 La, and corners with 6 Mn. Through its 6 O, Mn shares faces with 6 La, edges with 2 La, and corners with 6 Mg.", "Another structure of this formula, one from the Materials Project in space group R-3, is level with the crystal, and has nearly the same volume.", "Occupations of the d shells' natural orbitals, out of 1 for each spin, with U = 1.7 eV on Mn: Mn, majority 0.99 × 3, 0.47 × 2 and minority 0.33 × 2, 0.13 × 3."]}, "run_times": {"relaxation_and_ground_state": ["The learned potential PET-OMat, first guess at the structure, which DFT may not use (10 atoms): 8 s on 4 vCPUs (AMD EPYC).", "r²SCAN+U single point, 9 runs: from 9 s (10 atoms, 72 k-points, light settings) to 16 s (20 atoms, 48 k-points, spin-polarised, light settings) on 4 vCPUs (AMD EPYC), summing to 1.9 min.", "r²SCAN+U single point, 5 runs (spin-polarised): from 8 s (20 atoms, 64 k-points, light settings) to 23 s (20 atoms, 192 k-points) on 16 vCPUs (AMD EPYC), summing to 72 s.", "r²SCAN+U relaxation (10 atoms, 72 k-points, spin-polarised, 6 steps): 10 s on 16 vCPUs (AMD EPYC).", "r²SCAN+U single point with band energies, 2 runs (20 atoms, 192 k-points, spin-polarised): 26 s (bands at 16 k-points) and 47 s (bands at 146 k-points) on 16 vCPUs (AMD EPYC).", "Together these used 50 vCPU-minutes."]}}